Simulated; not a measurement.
{"formula": "CeScSb", "space_group": "I4/mmm", "property": "magnetic ground state among collinear orders", "method": {"name": "r²SCAN+rVV10", "program": "dft", "known_error": "On compounds of Ce, Yb and the actinides in our tests, it told rightly whether a magnet has a net moment or is an antiferromagnet in 29 of 41, and gave moments to 30 of 43 that have no magnetic order."}, "notes": ["The moments are spins alone, and a site's is that within a sphere whose radius is about 0.4 of its atom's shortest bond.", "The polarisation is averaged over about 0.1 eV.", "r²SCAN leaves the 4f electron of trivalent Ce at the Fermi level, which can make an insulator a metal. A partly filled 4f shell has several states in r²SCAN, and a calculation can end in one that is up to 0.1 eV per atom above the lowest.", "r²SCAN+rVV10 can give a metal moments that are too large, or that the real one lacks, and can choose the wrong order.", "The moment on Ce is the spin alone, without the orbital moment, which opposes the spin and is usually larger."], "caution": "Some of these results are doubtful; see the notes after them.", "values": {"magnetic_order": "ferromagnetic", "kind_of_order_is_decided_in_this_method": true, "net_moment_μB_per_formula_unit": 2.87, "magnetisation_T": 0.4, "site_moments_μB": {"Ce": 1.39, "Sc": 0.64, "Sb": -0.06}, "spin_polarisation_at_fermi_level_percent": 59, "list_of_orders": [{"order": "parallel spins", "energy_meV_per_magnetic_atom": 0}, {"order": "parallel spins (0.2 μB on Sc)", "energy_meV_per_magnetic_atom": 31}, {"order": "spins opposed in all of the other Sc–Sc pairs at 4.45 Å, half of the Ce–Ce pairs at 3.96 Å, all at 6.06 Å and half of the Ce–Sc pairs at 3.76 Å (0.7 μB on only half of the Sc)", "energy_meV_per_magnetic_atom": 44}]}, "structure": {"cell": {"a": 4.446, "c": 16.945}, "sites": [["Ce", "4e", 0, 0, 0.1787], ["Sc", "4c", 0, 0.5, 0], ["Sb", "4e", 0, 0, 0.3768]], "relaxed_in": "r²SCAN+rVV10", "starting_structure": "a calculated one from the Materials Project"}, "measured": ["The measured magnetic order is ferromagnetic, by neutron diffraction, at low temperature (Ritter et al., Journal of Physics Condensed Matter, 2014).", "A real order can be non-collinear, or repeat over a longer distance than any of the few arrangements that are calculated."], "ground_state": {"method": "r²SCAN+rVV10", "program": "dft", "energy_above_hull_meV_per_atom": 0}, "notes_on_the_results": {"notes": ["By their coarse meshes of k-points, the list's energies can be several meV off.", "An estimate puts this formula's other structure higher. It rests on a stored DFT result in the DFT code's r²SCAN, shifted by a fit to the scale of the DFT code's r²SCAN+rVV10. Only the shift depends on a structure that a learned potential relaxed.", "This is the lowest state found from 13 collinear starts. The list's distances and energies, per Ce or Sc atom, are from rougher runs with fewer k-points, on the structure relaxed from parallel spins. The list leaves out further states, from +56 up.", "Its bands and formation energy have no values with spin–orbit coupling, since the run with it ended with other moments than the run without, which may or may not be the coupling's doing.", "The sizes of their spin moments in μB with the coupling, and in brackets without it, are: Ce 1.32 (1.38), Sc 0.18 (0.64), net 1.61 (2.85) per formula unit."]}}